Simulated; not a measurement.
{"formula": "Sr4Pd3In", "space_group": "Pmm2", "property": "electric field gradients and quadrupole couplings", "method": {"name": "r²SCAN", "program": "our DFT code", "known_error": "In our tests on 74 crystals, 83 quadrupole couplings of various elements lay typically 10% from the measured ones, and within 25% four times in five, though small ones can be far off."}, "notes": ["The gradients are for atoms at rest. Vzz is the tensor's principal value of largest size. A coupling is the size of eQVzz/h, for the isotope's tabulated quadrupole moment Q (Stone, IAEA, INDC(NDS)-0833, 2021). A site's number counts its element's sites in the structure's order.", "Spin–orbit coupling is left out, which can move the gradients at and beside In. In our tests it moved some heavy elements' by next to nothing, and Bi's in Bi₂Se₃ by over half."], "caution": "Some of these results are doubtful; see the notes after them.", "structure": {"cell": {"a": 4.411, "b": 4.636, "c": 11.59}, "sites": [["Sr", "1a", 0, 0, 0], ["Sr", "1b", 0, 0.5, 0.3092], ["Sr", "1c", 0.5, 0, 0.5191], ["Sr", "1d", 0.5, 0.5, 0.7766], ["Pd", "1a", 0, 0, 0.7175], ["Pd", "1b", 0, 0.5, 0.5804], ["Pd", "1c", 0.5, 0, 0.2152], ["In", "1d", 0.5, 0.5, 0.0934]], "relaxed_in": "r²SCAN", "starting_structure": "a calculated one from the Alexandria database"}, "values": {"sites": {"Sr1": {"Vzz_1e21_V_per_m2": -1.17, "asymmetry": 0.63, "isotope": "87Sr", "quadrupole_coupling_size_MHz": 8.64, "highest_NQR_line_MHz": 1.39}, "Sr2": {"Vzz_1e21_V_per_m2": 3.91, "asymmetry": 0.29, "isotope": "87Sr", "quadrupole_coupling_size_MHz": 28.8, "highest_NQR_line_MHz": 4.77}, "Sr3": {"Vzz_1e21_V_per_m2": -4.09, "asymmetry": 0.65, "isotope": "87Sr", "quadrupole_coupling_size_MHz": 30.2, "highest_NQR_line_MHz": 4.85}, "Sr4": {"Vzz_1e21_V_per_m2": -3.28, "asymmetry": 0.69, "isotope": "87Sr", "quadrupole_coupling_size_MHz": 24.2, "highest_NQR_line_MHz": 3.87}, "Pd1": {"Vzz_1e21_V_per_m2": 6.41, "asymmetry": 0.57, "isotope": "105Pd", "quadrupole_coupling_size_MHz": 102, "highest_NQR_line_MHz": 29.0}, "Pd2": {"Vzz_1e21_V_per_m2": 6.37, "asymmetry": 0.83, "isotope": "105Pd", "quadrupole_coupling_size_MHz": 102, "highest_NQR_line_MHz": 27.7}, "Pd3": {"Vzz_1e21_V_per_m2": -7.5, "asymmetry": 0.21, "isotope": "105Pd", "quadrupole_coupling_size_MHz": 120, "highest_NQR_line_MHz": 35.6}, "In": {"Vzz_1e21_V_per_m2": 8.73, "asymmetry": 0.24, "Vzz_axis": "along a", "isotope": "115In", "quadrupole_coupling_size_MHz": 163, "highest_NQR_line_MHz": 27.0}}}, "ground_state": {"method": "r²SCAN", "program": "our DFT code", "energy_above_hull_meV_per_atom": 54, "magnetic_order": "none"}, "notes_on_the_results": {"notes": ["By Löwdin's projections, In's p orbital along the axis of Vzz holds 0.74 electrons, and the two across it 0.80 each on average. These counts move charge from anions to cations, so they compare only between sites with like neighbours, and to about 0.03 electron. In our tests an imbalance of under 0.2 electron followed the gradient poorly.", "The gradient at Pd1, Pd2 and Pd3 is what is left of large parts that cancel. In our repeats of gradients over 0.3 × 10²¹ V/m² that passed our other checks, our DFT code's and VASP's sizes differed by over a quarter at 3 of 36 sites of Pd and 12 of 55 of Pt.", "At Sr1, Sr2, Sr3, Sr4, Pd1, Pd2 and Pd3, a coarser mesh of k-points may change the gradient by up to a quarter, or by 0.04 × 10²¹ V/m² where it is small.", "Where the asymmetry is near 1, Vzz's sign and axis say little."]}, "run_times": {"this_property": ["Our DFT code, r²SCAN single point with electric field gradients, 2 runs (8 atoms): 20 s (792 k-points) and 46 s (1,680 k-points) on 16 vCPUs (AMD EPYC).", "Our DFT code, r²SCAN single point (8 atoms, 384 k-points): 55 s on 4 vCPUs (AMD EPYC).", "Together these used 21 vCPU-minutes."]}}